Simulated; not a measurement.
{"formula": "ScTiCoRu", "space_group": "P4mm", "property": "orbital make-up of the electronic states", "method": {"name": "r²SCAN, with Löwdin's projections of the states", "program": "our DFT code", "known_error": "In our tests on 61 crystals, our DFT code and VASP agreed within 0.05 eV on a centre and 1 point on a share nine times in ten, but another choice of orbitals often changes a share by 10 to 60% of itself, and typically moves a centre by 0.1 eV, or by 0.3 for an early metal's d and 0.7 for a metal's p."}, "notes": ["Our DFT code projects the states on free atoms' orbitals, made orthogonal by Löwdin's method, and our own script averages over energy, so counts and shares are approximate.", "A shell's centre is the mean energy of the middle 80% of its filled states, over all its element's atoms, and its marks are the means around their 10% and 90% points. Its count includes its share of the bonds, so a formally empty shell has one too.", "Energies are from the Fermi level, and states are counted down to −12 eV, or −17 for Sc 3d and Ti 3d. A shell may have gaps between its marks, so its centre is a mean and needn't be a level. Weight in a distant band can pull a mark far out, and the centre too.", "Densities of states are of both spins, and are converged to about 5%, except beside narrow peaks and in dips. Those at the Fermi level are averaged over about 0.1 eV, so beside a steep edge they take in its tail.", "The rest of the states lies in shells that aren't named, such as most elements' outer s, or in no orbital, as between the atoms. Most metals' empty p shells aren't projected on, so their neighbours' counts and shares take in part of that weight.", "The d shell of Sc is wide enough to take in part of the neighbours' states, so its weight in the filled states and at the Fermi level can be too high.", "The remaining notes are on the crystal's structure and ground state.", "r²SCAN puts the magnetic metals Cr, Fe and Co too low in energy beside many of their compounds, so one that has been made can seem unstable, most of all where that element is among its competing phases.", "r²SCAN can give a metal moments that are too large, or that the real one lacks, and can choose the wrong order."], "caution": "The crystal's structure or ground state is in some doubt; see the notes after the results.", "structure": {"cell": {"a": 3.104, "c": 6.184}, "sites": [["Sc", "1a", 0, 0, 0], ["Ti", "1a", 0, 0, 0.4946], ["Co", "1b", 0.5, 0.5, 0.263], ["Ru", "1b", 0.5, 0.5, 0.7264]], "relaxed_in": "r²SCAN", "starting_structure": "a calculated one from the Alexandria database"}, "values": {"filled_shells": {"Sc 3d": {"electrons_per_atom": 1.9, "centre_eV": -2.15, "lower_mark_eV": -3.9, "upper_mark_eV": -0.7}, "Ti 3d": {"electrons_per_atom": 2.8, "centre_eV": -2.39, "lower_mark_eV": -4.0, "upper_mark_eV": -0.8}, "Co 3d": {"electrons_per_atom": 7.9, "centre_eV": -2.14, "lower_mark_eV": -3.4, "upper_mark_eV": -1.1}, "Ru 4d": {"electrons_per_atom": 7.5, "centre_eV": -2.56, "lower_mark_eV": -4.0, "upper_mark_eV": -1.2}}, "states_at_the_fermi_level_per_eV_per_atom": 0.31, "mean_states_per_eV_per_atom_in_ranges_from_the_fermi_level": {"−1.5 to 0 eV": 0.91, "−0.3 to 0 eV": 0.3, "0 to 0.3 eV": 0.37, "0 to 1.5 eV": 0.82}, "shares_at_the_fermi_level_percent": {"Ti 3d": 23, "Sc 3d": 19, "Co 3d": 13, "Ru 4d": 12, "the rest": 32}, "states_at_the_fermi_level_per_eV_per_atom_of_its_element": {"Sc 3d": 0.24, "Ti 3d": 0.28, "Co 3d": 0.16, "Ru 4d": 0.15}}, "ground_state": {"method": "r²SCAN", "program": "our DFT code", "energy_above_hull_meV_per_atom": 15, "magnetic_order": "antiferromagnetic", "kind_of_order_is_decided_in_this_method": false}, "notes_on_the_results": {"notes": ["Within 1.5 eV of the Fermi level the density of states, per eV and atom and averaged over about 0.1 eV, is highest (2.12) at −1.45 eV. Within 1.5 eV of the Fermi level it is lowest (0.29) at −0.10 eV.", "The remaining notes are on the crystal's structure and ground state.", "The magnetic order is undecided, since the lowest states are too close to rank with confidence."]}, "run_times": {"this_property": ["Our DFT code, r²SCAN single point with density of states (8 atoms, 363 k-points, 2,646-point k-mesh for the density of states, spin-polarised): 34 s on 16 vCPUs (AMD EPYC)."]}}